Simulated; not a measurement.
{"formula": "Ca2SiS8O28", "space_group": "P2_1/c", "property": "band gap", "method": {"name": "HSE06, without phonons or spin–orbit coupling, but for the values that name the coupling", "program": "dft"}, "values": {"band_gap_eV": 7.29, "gap_type": "direct", "valence_top_at": "Γ", "conduction_bottom_at": "Γ", "least_direct_gap_eV": 7.29, "band_gap_with_spin_orbit_eV": 7.29}, "structure": {"cell": {"a": 6.843, "b": 12.55, "c": 13.236, "beta": 114.05}, "sites": [["Ca", "4e", 0.3667, 0.1294, 0.6597], ["Si", "2a", 0, 0, 0], ["S", "4e", 0.1382, 0.7195, 0.5968], ["S", "4e", 0.1766, 0.525, 0.8938], ["S", "4e", 0.2584, 0.0902, 0.2254], ["S", "4e", 0.2799, 0.1522, 0.94], ["O", "4e", 0.0495, 0.0452, 0.6579], ["O", "4e", 0.0415, 0.189, 0.8561], ["O", "4e", 0.0633, 0.6903, 0.0268], ["O", "4e", 0.0762, 0.0258, 0.1421], ["O", "4e", 0.142, 0.6221, 0.531], ["O", "4e", 0.1998, 0.0899, 0.3277], ["O", "4e", 0.2358, 0.0606, 1.0021], ["O", "4e", 0.2592, 0.0143, 0.5051], ["O", "4e", 0.2421, 0.1998, 0.1929], ["O", "4e", 0.3071, 0.6019, 0.8695], ["O", "4e", 0.3289, 0.7281, 0.6953], ["O", "4e", 0.3731, 0.1167, 0.8678], ["O", "4e", 0.3798, 0.2376, 0.0146], ["O", "4e", 0.4593, 0.0376, 0.2515]], "relaxed_in": "r²SCAN", "starting_structure": "a guess, made by putting other elements into another crystal's structure, and relaxing or resizing it with learned potentials"}, "ground_state": {"method": "r²SCAN", "program": "dft", "energy_above_hull_meV_per_atom": 0, "band_gap_eV": 6.03, "magnetic_order": "none"}, "notes_on_the_results": {"notes": ["Spin–orbit coupling doesn't change the gap in r²SCAN on this structure, and so is taken not to change HSE06's."], "on_the_method": {"known_error": "In our tests on 19 crystals other than halides to which it gave over 6 eV, HSE06 missed the measured gap, mostly an edge of absorption, by 0.65 eV on average, and was usually too narrow."}}, "run_times": {"this_property": ["HSE06 single point with band energies (78 atoms, 6 k-points, bands at 6 k-points): 2.1 min on 32 vCPUs (Intel Xeon).", "r²SCAN+SOC single point with band energies (78 atoms, 12 k-points, with a search for the band edges over many further k-points): 6.2 min on 16 vCPUs (Intel Xeon).", "Together these used 2.8 vCPU-hours.", "Of these, the runs added for a study of the band edges with spin–orbit coupling (methods run: r²SCAN+SOC) used 98 vCPU-minutes.", "A calculation may also rest on runs that weren't added for it."]}}